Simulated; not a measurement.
{"material": "amorphous Ge₀.₉La₀.₁O₁.₄₂N₀.₃₅ on GaN", "family": "amorphous insulators on GaN and silicon carbide", "design": {"channel": "GaN", "host": "Ge", "guest": "La", "share": 0.1, "nitrogen": 0.2}, "what": "one periodic stack of amorphous Ge₀.₉La₀.₁O₁.₄₂N₀.₃₅ and GaN(0001), with two interfaces", "formula": "Ga120La4Ge37H18N136O65", "method": "Quenched from the melt with the learned potential PET-MAD, and partly relaxed in r²SCAN with the channel's inner planes held. The barriers use this stack's line-up, HSE06 edges for the channel, and dielectric-dependent PBE0 edges for the vibrating glass. The channel is two mirrored halves, whose backs are capped with hydrogen and face each other across a gap.", "check_against_measurements": {"summary": "Barriers for holes were compared with 18 photoemission values from three groups, mostly of simple oxides on GaN. A change of insulator within one group's values was 0.63 eV off, against 1.03 eV for predicting no change, but among the metal oxides alone it was hardly better than predicting no change. Barriers for electrons failed the same check (1.6 eV off, no better than no change), and oxynitrides, the interface's own dipole and the other properties are unchecked.", "properties": {"barrier for holes": {"bar": "missed, with an error in a change of 0.63 eV, where 0.5 was allowed and predicting no change gives 1.03", "least_change_taken_as_resolved": "0.65 eV"}}, "failed": {"barrier for electrons": "an error in a change of 1.63 eV, against a bar of 0.50 and 1.60 for predicting no change"}}, "known_limit": "Against 12 measured cases on GaN and SiC, ten of this method's conduction edges were within about 0.8 eV, as often high as low. MgO's was about 3 eV too low, and that of an oxide of Al and Ti 1.5 eV too high. So a change in the barrier for electrons between insulators was no better than predicting none.", "caveats": ["By our own rule, a cell is partly crystallised if its cations' strongest Bragg peak is over half a perfect crystal's. Glassy ones have 0.15 to 0.4 of it, and some lie between.", "The hybrid's gaps of these glasses can miss those of real films by about 2 eV either way. Silica's is 9.9 eV against a measured 8.9 (Afanas'ev and Stesmans, 2000), and MgO's barriers on GaN are 2.3 eV for holes and 0.1 for electrons, against a measured 1.2 and 2.8 (Supardan and colleagues, 2019)."], "quench_ps": 13.8, "partly_crystallised": false, "strongest_bragg_peak_of_the_cations": 0.162, "barriers_ev": {"electrons": 0.317, "holes": 1.556}, "r2scan_gap_at_one_k_point_ev": 1.589, "largest_force_left_ev_angstrom": 0.099, "structure_from_learned_potential": {"lattice_angstrom": [[9.567, 5.524, 0.0], [-9.567, 5.524, 0.0], [0.0, 0.0, 47.868]], "sites_fractional": [["Ga", 0.9984, 0.5004, 0.5846], ["Ga", 0.1557, 0.8274, 0.5841], ["Ga", 0.0044, 0.0027, 0.5872], ["Ga", 0.1607, 0.3318, 0.5841], ["Ga", 0.3277, 0.6605, 0.5843], ["Ga", 0.3426, 0.1706, 0.5884], ["Ga", 0.491, 0.4952, 0.5861], ["Ga", 0.6679, 0.8348, 0.5871], ["Ga", 0.4879, 0.9897, 0.5868], ["Ga", 0.6695, 0.3375, 0.5851], ["Ga", 0.8265, 0.6627, 0.586], ["Ga", 0.8294, 0.1644, 0.5855], ["N", 0.1642, 0.6653, 0.5709], ["N", 0.3279, 0.9971, 0.5737], ["N", 0.1739, 0.1688, 0.574], ["N", 0.328, 0.4965, 0.5715], ["N", 0.4976, 0.8312, 0.5736], ["N", 0.5012, 0.3345, 0.5724], ["N", 0.6579, 0.664, 0.5733], ["N", 0.835, 0.9998, 0.5725], ["N", 0.6567, 0.16, 0.5742], ["N", 0.8334, 0.502, 0.5716], ["N", 0.9919, 0.8321, 0.5726], ["N", 0.9947, 0.3307, 0.5714], ["Ga", 0.1662, 0.6662, 0.5311], ["Ga", 0.333, 0.0002, 0.5323], ["Ga", 0.1679, 0.1664, 0.5326], ["Ga", 0.333, 0.4997, 0.5313], ["Ga", 0.5004, 0.8335, 0.5322], ["Ga", 0.4997, 0.3335, 0.532], ["Ga", 0.6652, 0.6665, 0.5324], ["Ga", 0.8339, 0.9999, 0.5322], ["Ga", 0.6654, 0.1657, 0.5324], ["Ga", 0.8335, 0.5007, 0.5314], ["Ga", 0.9983, 0.8332, 0.5319], ["Ga", 0.9994, 0.333, 0.5313], ["N", 0.0, 0.5, 0.5185], ["N", 0.1667, 0.8333, 0.5185], ["N", 0.0, 0.0, 0.5185], ["N", 0.1667, 0.3333, 0.5185], ["N", 0.3333, 0.6667, 0.5185], ["N", 0.3333, 0.1667, 0.5185], ["N", 0.5, 0.5, 0.5185], ["N", 0.6667, 0.8333, 0.5185], ["N", 0.5, 0.0, 0.5185], ["N", 0.6667, 0.3333, 0.5185], ["N", 0.8333, 0.6667, 0.5185], ["N", 0.8333, 0.1667, 0.5185], ["Ga", 0.0, 0.5, 0.4776], ["Ga", 0.1667, 0.8333, 0.4776], ["Ga", 0.0, 0.0, 0.4776], ["Ga", 0.1667, 0.3333, 0.4776], ["Ga", 0.3333, 0.6667, 0.4776], ["Ga", 0.3333, 0.1667, 0.4776], ["Ga", 0.5, 0.5, 0.4776], ["Ga", 0.6667, 0.8333, 0.4776], ["Ga", 0.5, 0.0, 0.4776], ["Ga", 0.6667, 0.3333, 0.4776], ["Ga", 0.8333, 0.6667, 0.4776], ["Ga", 0.8333, 0.1667, 0.4776], ["N", 0.1667, 0.6667, 0.4643], ["N", 0.3333, 1.0, 0.4643], ["N", 0.1667, 0.1667, 0.4643], ["N", 0.3333, 0.5, 0.4643], ["N", 0.5, 0.8333, 0.4643], ["N", 0.5, 0.3333, 0.4643], ["N", 0.6667, 0.6667, 0.4643], ["N", 0.8333, 1.0, 0.4643], ["N", 0.6667, 0.1667, 0.4643], ["N", 0.8333, 0.5, 0.4643], ["N", 0.0, 0.8333, 0.4643], ["N", 1.0, 0.3333, 0.4643], ["Ga", 0.1667, 0.6667, 0.4234], ["Ga", 0.3333, 1.0, 0.4234], ["Ga", 0.1667, 0.1667, 0.4234], ["Ga", 0.3333, 0.5, 0.4234], ["Ga", 0.5, 0.8333, 0.4234], ["Ga", 0.5, 0.3333, 0.4234], ["Ga", 0.6667, 0.6667, 0.4234], ["Ga", 0.8333, 1.0, 0.4234], ["Ga", 0.6667, 0.1667, 0.4234], ["Ga", 0.8333, 0.5, 0.4234], ["Ga", 0.0, 0.8333, 0.4234], ["Ga", 1.0, 0.3333, 0.4234], ["N", 0.0, 0.5, 0.41], ["N", 0.1667, 0.8333, 0.41], ["N", 0.0, 0.0, 0.41], ["N", 0.1667, 0.3333, 0.41], ["N", 0.3333, 0.6667, 0.41], ["N", 0.3333, 0.1667, 0.41], ["N", 0.5, 0.5, 0.41], ["N", 0.6667, 0.8333, 0.41], ["N", 0.5, 0.0, 0.41], ["N", 0.6667, 0.3333, 0.41], ["N", 0.8333, 0.6667, 0.41], ["N", 0.8333, 0.1667, 0.41], ["Ga", 0.0, 0.5, 0.3691], ["Ga", 0.1667, 0.8333, 0.3691], ["Ga", 0.0, 0.0, 0.3691], ["Ga", 0.1667, 0.3333, 0.3691], ["Ga", 0.3333, 0.6667, 0.3691], ["Ga", 0.3333, 0.1667, 0.3691], ["Ga", 0.5, 0.5, 0.3691], ["Ga", 0.6667, 0.8333, 0.3691], ["Ga", 0.5, 0.0, 0.3691], ["Ga", 0.6667, 0.3333, 0.3691], ["Ga", 0.8333, 0.6667, 0.3691], ["Ga", 0.8333, 0.1667, 0.3691], ["N", 0.1667, 0.6667, 0.3557], ["N", 0.3333, 1.0, 0.3557], ["N", 0.1667, 0.1667, 0.3557], ["N", 0.3333, 0.5, 0.3557], ["N", 0.5, 0.8333, 0.3557], ["N", 0.5, 0.3333, 0.3557], ["N", 0.6667, 0.6667, 0.3557], ["N", 0.8333, 1.0, 0.3557], ["N", 0.6667, 0.1667, 0.3557], ["N", 0.8333, 0.5, 0.3557], ["N", 0.0, 0.8333, 0.3557], ["N", 1.0, 0.3333, 0.3557], ["H", 0.3333, 1.0, 0.3344], ["H", 0.1667, 0.1667, 0.3344], ["H", 0.3333, 0.5, 0.3344], ["H", 0.5, 0.8333, 0.3344], ["H", 0.6667, 0.6667, 0.3344], ["H", 0.6667, 0.1667, 0.3344], ["H", 0.8333, 0.5, 0.3344], ["H", 0.0, 0.8333, 0.3344], ["H", 1.0, 0.3333, 0.3344], ["Ga", 0.0002, 0.4963, 0.9999], ["Ga", 0.1741, 0.8371, 0.9989], ["Ga", 0.0034, 0.0, 0.0015], ["Ga", 0.1656, 0.3277, 0.9969], ["Ga", 0.3277, 0.6601, 0.9984], ["Ga", 0.3364, 0.1655, 0.0004], ["Ga", 0.501, 0.497, 0.9988], ["Ga", 0.67, 0.835, 0.9977], ["Ga", 0.504, 0.9983, 0.0021], ["Ga", 0.667, 0.3345, 0.0016], ["Ga", 0.8347, 0.6675, 0.0017], ["Ga", 0.8348, 0.1645, 0.0012], ["N", 0.1646, 0.6667, 0.0128], ["N", 0.3357, 0.9991, 0.0145], ["N", 0.1707, 0.1683, 0.0134], ["N", 0.3332, 0.4949, 0.0116], ["N", 0.4987, 0.8259, 0.0125], ["N", 0.5016, 0.334, 0.0138], ["N", 0.6651, 0.6662, 0.0126], ["N", 0.8349, 0.9979, 0.0139], ["N", 0.6687, 0.1688, 0.0145], ["N", 0.835, 0.5003, 0.014], ["N", 0.0045, 0.8327, 0.0132], ["N", 0.0041, 0.3315, 0.0135], ["Ga", 0.1664, 0.6671, 0.0537], ["Ga", 0.3332, 0.9997, 0.0546], ["Ga", 0.1676, 0.168, 0.054], ["Ga", 0.3329, 0.4988, 0.0531], ["Ga", 0.4997, 0.8312, 0.0536], ["Ga", 0.5002, 0.3336, 0.0544], ["Ga", 0.6657, 0.6668, 0.0537], ["Ga", 0.8331, 0.9992, 0.0543], ["Ga", 0.6671, 0.1672, 0.0548], ["Ga", 0.8341, 0.5, 0.0545], ["Ga", 0.0014, 0.8334, 0.0541], ["Ga", 0.0014, 0.3332, 0.0539], ["N", 0.0, 0.5, 0.0676], ["N", 0.1667, 0.8333, 0.0676], ["N", 0.0, 0.0, 0.0676], ["N", 0.1667, 0.3333, 0.0676], ["N", 0.3333, 0.6667, 0.0676], ["N", 0.3333, 0.1667, 0.0676], ["N", 0.5, 0.5, 0.0676], ["N", 0.6667, 0.8333, 0.0676], ["N", 0.5, 0.0, 0.0676], ["N", 0.6667, 0.3333, 0.0676], ["N", 0.8333, 0.6667, 0.0676], ["N", 0.8333, 0.1667, 0.0676], ["Ga", 0.0, 0.5, 0.1085], ["Ga", 0.1667, 0.8333, 0.1085], ["Ga", 0.0, 0.0, 0.1085], ["Ga", 0.1667, 0.3333, 0.1085], ["Ga", 0.3333, 0.6667, 0.1085], ["Ga", 0.3333, 0.1667, 0.1085], ["Ga", 0.5, 0.5, 0.1085], ["Ga", 0.6667, 0.8333, 0.1085], ["Ga", 0.5, 0.0, 0.1085], ["Ga", 0.6667, 0.3333, 0.1085], ["Ga", 0.8333, 0.6667, 0.1085], ["Ga", 0.8333, 0.1667, 0.1085], ["N", 0.1667, 0.6667, 0.1219], ["N", 0.3333, 1.0, 0.1219], ["N", 0.1667, 0.1667, 0.1219], ["N", 0.3333, 0.5, 0.1219], ["N", 0.5, 0.8333, 0.1219], ["N", 0.5, 0.3333, 0.1219], ["N", 0.6667, 0.6667, 0.1219], ["N", 0.8333, 1.0, 0.1219], ["N", 0.6667, 0.1667, 0.1219], ["N", 0.8333, 0.5, 0.1219], ["N", 0.0, 0.8333, 0.1219], ["N", 1.0, 0.3333, 0.1219], ["Ga", 0.1667, 0.6667, 0.1628], ["Ga", 0.3333, 1.0, 0.1628], ["Ga", 0.1667, 0.1667, 0.1628], ["Ga", 0.3333, 0.5, 0.1628], ["Ga", 0.5, 0.8333, 0.1628], ["Ga", 0.5, 0.3333, 0.1628], ["Ga", 0.6667, 0.6667, 0.1628], ["Ga", 0.8333, 1.0, 0.1628], ["Ga", 0.6667, 0.1667, 0.1628], ["Ga", 0.8333, 0.5, 0.1628], ["Ga", 0.0, 0.8333, 0.1628], ["Ga", 1.0, 0.3333, 0.1628], ["N", 0.0, 0.5, 0.1761], ["N", 0.1667, 0.8333, 0.1761], ["N", 0.0, 0.0, 0.1761], ["N", 0.1667, 0.3333, 0.1761], ["N", 0.3333, 0.6667, 0.1761], ["N", 0.3333, 0.1667, 0.1761], ["N", 0.5, 0.5, 0.1761], ["N", 0.6667, 0.8333, 0.1761], ["N", 0.5, 0.0, 0.1761], ["N", 0.6667, 0.3333, 0.1761], ["N", 0.8333, 0.6667, 0.1761], ["N", 0.8333, 0.1667, 0.1761], ["Ga", 0.0, 0.5, 0.217], ["Ga", 0.1667, 0.8333, 0.217], ["Ga", 0.0, 0.0, 0.217], ["Ga", 0.1667, 0.3333, 0.217], ["Ga", 0.3333, 0.6667, 0.217], ["Ga", 0.3333, 0.1667, 0.217], ["Ga", 0.5, 0.5, 0.217], ["Ga", 0.6667, 0.8333, 0.217], ["Ga", 0.5, 0.0, 0.217], ["Ga", 0.6667, 0.3333, 0.217], ["Ga", 0.8333, 0.6667, 0.217], ["Ga", 0.8333, 0.1667, 0.217], ["N", 0.1667, 0.6667, 0.2304], ["N", 0.3333, 1.0, 0.2304], ["N", 0.1667, 0.1667, 0.2304], ["N", 0.3333, 0.5, 0.2304], ["N", 0.5, 0.8333, 0.2304], ["N", 0.5, 0.3333, 0.2304], ["N", 0.6667, 0.6667, 0.2304], ["N", 0.8333, 1.0, 0.2304], ["N", 0.6667, 0.1667, 0.2304], ["N", 0.8333, 0.5, 0.2304], ["N", 0.0, 0.8333, 0.2304], ["N", 1.0, 0.3333, 0.2304], ["H", 0.3333, 1.0, 0.2517], ["H", 0.1667, 0.1667, 0.2517], ["H", 0.3333, 0.5, 0.2517], ["H", 0.5, 0.8333, 0.2517], ["H", 0.6667, 0.6667, 0.2517], ["H", 0.6667, 0.1667, 0.2517], ["H", 0.8333, 0.5, 0.2517], ["H", 0.0, 0.8333, 0.2517], ["H", 1.0, 0.3333, 0.2517], ["N", 0.1423, 0.8665, 0.79], ["La", 0.2165, 0.8316, 0.7219], ["Ge", 0.076, 0.14, 0.9397], ["Ge", 0.5699, 0.4033, 0.7069], ["O", 0.6977, 0.8567, 0.9598], ["O", 0.119, 0.7826, 0.6212], ["O", 0.8787, 0.5591, 0.9214], ["O", 0.5765, 0.8377, 0.7635], ["La", 0.3617, 0.5552, 0.759], ["Ge", 0.2334, 0.139, 0.8353], ["O", 0.4937, 0.2251, 0.7133], ["O", 0.0844, 0.2574, 0.7854], ["O", 0.759, 0.7118, 0.6764], ["O", 0.3883, 0.1685, 0.6262], ["O", 0.6468, 0.5584, 0.9144], ["Ge", 0.7493, 0.2863, 0.7865], ["N", 0.1622, 0.3135, 0.9556], ["O", 0.3871, 0.8297, 0.8022], ["Ge", 0.6144, 0.12, 0.8993], ["O", 0.7315, 0.5077, 0.7219], ["Ge", 0.4724, 0.9743, 0.6653], ["N", 0.2014, 0.6891, 0.6734], ["Ge", 0.2682, 0.3539, 0.7003], ["O", 0.4055, 0.3303, 0.9018], ["O", 0.032, 0.0031, 0.9637], ["O", 0.1397, 0.3424, 0.6238], ["Ge", 0.983, 0.8466, 0.8094], ["O", 0.6374, 0.985, 0.9135], ["O", 0.2099, 0.8722, 0.9593], ["O", 0.3605, 0.5384, 0.9187], ["O", 0.1116, 0.617, 0.8213], ["O", 0.2005, 0.2797, 0.8374], ["O", 0.8923, 0.5911, 0.7679], ["Ge", 0.9674, 0.3325, 0.6392], ["O", 0.9887, 0.4829, 0.6226], ["La", 0.7128, 0.9243, 0.7174], ["O", 0.512, 0.839, 0.6759], ["Ge", 0.0244, 0.5311, 0.6818], ["Ge", 0.5696, 0.9237, 0.7951], ["O", 0.7616, 0.279, 0.9141], ["Ge", 0.7554, 0.0081, 0.9401], ["O", 0.6224, 0.063, 0.7261], ["Ge", 0.3555, 0.6743, 0.6851], ["O", 0.166, 0.3284, 0.731], ["O", 0.4341, 0.4478, 0.6232], ["O", 0.3458, 0.158, 0.8066], ["Ge", 0.8212, 0.663, 0.7431], ["N", 0.9698, 0.7919, 0.724], ["Ge", 0.3337, 0.1521, 0.8993], ["O", 0.3574, 0.9659, 0.6902], ["N", 0.7966, 0.3815, 0.8184], ["O", 0.9015, 0.2032, 0.8347], ["Ge", 0.2037, 0.4823, 0.9387], ["O", 0.6258, 0.2875, 0.7635], ["O", 0.9018, 0.344, 0.764], ["Ge", 0.8264, 0.3137, 0.9481], ["Ge", 0.9314, 0.774, 0.688], ["Ge", 0.2914, 0.3958, 0.6446], ["N", 0.9215, 0.461, 0.8652], ["Ge", 0.2061, 0.7464, 0.7974], ["O", 0.401, 0.9128, 0.6312], ["Ge", 0.5435, 0.1492, 0.7395], ["O", 0.5967, 0.1476, 0.6599], ["O", 0.9746, 0.4586, 0.9621], ["N", 0.5903, 0.4128, 0.6689], ["O", 0.5053, 0.998, 0.9642], ["O", 0.0394, 0.5644, 0.7192], ["Ge", 0.0714, 0.0629, 0.6609], ["Ge", 0.8003, 0.2802, 0.8507], ["Ge", 0.3786, 0.0237, 0.9492], ["N", 0.8366, 0.1689, 0.625], ["O", 0.1843, 0.103, 0.7539], ["Ge", 0.7407, 0.5671, 0.6538], ["O", 0.166, 0.0805, 0.9156], ["La", 0.0205, 0.8182, 0.9282], ["O", 0.6807, 0.8713, 0.6249], ["O", 0.5282, 0.4784, 0.9602], ["O", 0.2987, 0.6391, 0.6223], ["Ge", 0.667, 0.7521, 0.7834], ["O", 0.1692, 0.6318, 0.7667], ["N", 0.2234, 0.236, 0.6699], ["O", 0.2953, 0.0964, 0.8642], ["O", 0.4303, 0.427, 0.7202], ["O", 0.359, 0.6895, 0.7213], ["N", 0.8165, 0.1606, 0.9624], ["O", 0.9156, 0.0555, 0.9209], ["O", 0.9102, 0.0609, 0.7407], ["Ge", 0.2644, 0.0472, 0.7785], ["N", 0.6356, 0.1519, 0.8628], ["Ge", 0.0342, 0.1881, 0.8204], ["O", 0.6952, 0.3633, 0.9611], ["Ge", 0.8354, 0.012, 0.6371], ["O", 0.8342, 0.6727, 0.963], ["N", 0.9829, 0.3595, 0.6757], ["Ge", 0.9354, 0.5514, 0.8329], ["O", 0.6565, 0.1029, 0.7924], ["O", 0.363, 0.1627, 0.9628], ["N", 0.9992, 0.0192, 0.6261], ["O", 0.0844, 0.9225, 0.6756], ["O", 0.2643, 0.6181, 0.9625], ["Ge", 0.5453, 0.2628, 0.6448], ["Ge", 0.2351, 0.7425, 0.6362], ["O", 0.6868, 0.7071, 0.7451], ["Ge", 0.0708, 0.1739, 0.7533], ["N", 0.0489, 0.0238, 0.8225], ["Ge", 0.7284, 0.5238, 0.9427], ["O", 0.8939, 0.0262, 0.6737], ["O", 0.9213, 0.7043, 0.8325], ["O", 0.8483, 0.7969, 0.7845], ["O", 0.6851, 0.3686, 0.623], ["N", 0.4322, 0.0739, 0.9126], ["O", 0.5213, 0.5875, 0.7891], ["O", 0.0815, 0.458, 0.9124], ["N", 0.3255, 0.5032, 0.676], ["O", 0.7851, 0.654, 0.623], ["Ge", 0.4698, 0.4733, 0.9247], ["O", 0.9163, 0.6102, 0.6714], ["Ge", 0.9888, 0.5182, 0.7542], ["Ge", 0.0019, 0.5485, 0.8978], ["O", 0.6688, 0.8624, 0.8123], ["O", 0.379, 0.0209, 0.756], ["O", 0.1046, 0.7284, 0.8962]]}, "structure_after_r2scan": {"lattice_angstrom": [[9.567, 5.524, 0.0], [-9.567, 5.524, 0.0], [0.0, 0.0, 47.868]], "sites_fractional": [["Ga", 0.9994, 0.5022, 0.5847], ["Ga", 0.157, 0.8294, 0.5843], ["Ga", 0.006, 0.0043, 0.5875], ["Ga", 0.1615, 0.3334, 0.5846], ["Ga", 0.3293, 0.6628, 0.5846], ["Ga", 0.3434, 0.1721, 0.5885], ["Ga", 0.4916, 0.4969, 0.5864], ["Ga", 0.6693, 0.8366, 0.5874], ["Ga", 0.4905, 0.9927, 0.5866], ["Ga", 0.67, 0.3392, 0.5848], ["Ga", 0.8275, 0.6644, 0.5862], ["Ga", 0.8308, 0.1665, 0.5859], ["N", 0.1655, 0.6671, 0.5712], ["N", 0.3292, 0.9992, 0.5738], ["N", 0.1746, 0.1706, 0.5742], ["N", 0.3284, 0.498, 0.5717], ["N", 0.4993, 0.8329, 0.5737], ["N", 0.5013, 0.3362, 0.5724], ["N", 0.659, 0.6654, 0.5736], ["N", 0.8365, 0.0018, 0.5728], ["N", 0.6588, 0.1625, 0.5741], ["N", 0.8346, 0.5038, 0.5716], ["N", 0.9932, 0.8335, 0.5727], ["N", 0.996, 0.3324, 0.5716], ["Ga", 0.1664, 0.6664, 0.5312], ["Ga", 0.3331, 0.0005, 0.5323], ["Ga", 0.1681, 0.1669, 0.5326], ["Ga", 0.333, 0.4997, 0.5314], ["Ga", 0.5006, 0.8336, 0.5322], ["Ga", 0.4996, 0.3337, 0.532], ["Ga", 0.6653, 0.6665, 0.5325], ["Ga", 0.8341, 0.0001, 0.5323], ["Ga", 0.6656, 0.1658, 0.5323], ["Ga", 0.8339, 0.5011, 0.5314], ["Ga", 0.9983, 0.8334, 0.532], ["Ga", 0.9995, 0.3332, 0.5314], ["N", 0.0, 0.5, 0.5185], ["N", 0.1667, 0.8333, 0.5185], ["N", 0.0, 0.0, 0.5185], ["N", 0.1667, 0.3333, 0.5185], ["N", 0.3333, 0.6667, 0.5185], ["N", 0.3333, 0.1667, 0.5185], ["N", 0.5, 0.5, 0.5185], ["N", 0.6667, 0.8333, 0.5185], ["N", 0.5, 0.0, 0.5185], ["N", 0.6667, 0.3333, 0.5185], ["N", 0.8333, 0.6667, 0.5185], ["N", 0.8333, 0.1667, 0.5185], ["Ga", 0.0, 0.5, 0.4776], ["Ga", 0.1667, 0.8333, 0.4776], ["Ga", 0.0, 0.0, 0.4776], ["Ga", 0.1667, 0.3333, 0.4776], ["Ga", 0.3333, 0.6667, 0.4776], ["Ga", 0.3333, 0.1667, 0.4776], ["Ga", 0.5, 0.5, 0.4776], ["Ga", 0.6667, 0.8333, 0.4776], ["Ga", 0.5, 0.0, 0.4776], ["Ga", 0.6667, 0.3333, 0.4776], ["Ga", 0.8333, 0.6667, 0.4776], ["Ga", 0.8333, 0.1667, 0.4776], ["N", 0.1667, 0.6667, 0.4643], ["N", 0.3333, 1.0, 0.4643], ["N", 0.1667, 0.1667, 0.4643], ["N", 0.3333, 0.5, 0.4643], ["N", 0.5, 0.8333, 0.4643], ["N", 0.5, 0.3333, 0.4643], ["N", 0.6667, 0.6667, 0.4643], ["N", 0.8333, 1.0, 0.4643], ["N", 0.6667, 0.1667, 0.4643], ["N", 0.8333, 0.5, 0.4643], ["N", 0.0, 0.8333, 0.4643], ["N", 1.0, 0.3333, 0.4643], ["Ga", 0.1667, 0.6667, 0.4234], ["Ga", 0.3333, 1.0, 0.4234], ["Ga", 0.1667, 0.1667, 0.4234], ["Ga", 0.3333, 0.5, 0.4234], ["Ga", 0.5, 0.8333, 0.4234], ["Ga", 0.5, 0.3333, 0.4234], ["Ga", 0.6667, 0.6667, 0.4234], ["Ga", 0.8333, 1.0, 0.4234], ["Ga", 0.6667, 0.1667, 0.4234], ["Ga", 0.8333, 0.5, 0.4234], ["Ga", 0.0, 0.8333, 0.4234], ["Ga", 1.0, 0.3333, 0.4234], ["N", 0.0, 0.5, 0.41], ["N", 0.1667, 0.8333, 0.41], ["N", 0.0, 0.0, 0.41], ["N", 0.1667, 0.3333, 0.41], ["N", 0.3333, 0.6667, 0.41], ["N", 0.3333, 0.1667, 0.41], ["N", 0.5, 0.5, 0.41], ["N", 0.6667, 0.8333, 0.41], ["N", 0.5, 0.0, 0.41], ["N", 0.6667, 0.3333, 0.41], ["N", 0.8333, 0.6667, 0.41], ["N", 0.8333, 0.1667, 0.41], ["Ga", 0.0, 0.5, 0.3691], ["Ga", 0.1667, 0.8333, 0.3691], ["Ga", 0.0, 0.0, 0.3691], ["Ga", 0.1667, 0.3333, 0.3691], ["Ga", 0.3333, 0.6667, 0.3691], ["Ga", 0.3333, 0.1667, 0.3691], ["Ga", 0.5, 0.5, 0.3691], ["Ga", 0.6667, 0.8333, 0.3691], ["Ga", 0.5, 0.0, 0.3691], ["Ga", 0.6667, 0.3333, 0.3691], ["Ga", 0.8333, 0.6667, 0.3691], ["Ga", 0.8333, 0.1667, 0.3691], ["N", 0.1667, 0.6667, 0.3557], ["N", 0.3333, 1.0, 0.3557], ["N", 0.1667, 0.1667, 0.3557], ["N", 0.3333, 0.5, 0.3557], ["N", 0.5, 0.8333, 0.3557], ["N", 0.5, 0.3333, 0.3557], ["N", 0.6667, 0.6667, 0.3557], ["N", 0.8333, 1.0, 0.3557], ["N", 0.6667, 0.1667, 0.3557], ["N", 0.8333, 0.5, 0.3557], ["N", 0.0, 0.8333, 0.3557], ["N", 1.0, 0.3333, 0.3557], ["H", 0.3333, 1.0, 0.3344], ["H", 0.1667, 0.1667, 0.3344], ["H", 0.3333, 0.5, 0.3344], ["H", 0.5, 0.8333, 0.3344], ["H", 0.6667, 0.6667, 0.3344], ["H", 0.6667, 0.1667, 0.3344], ["H", 0.8333, 0.5, 0.3344], ["H", 0.0, 0.8333, 0.3344], ["H", 1.0, 0.3333, 0.3344], ["Ga", 0.0007, 0.4967, 0.0001], ["Ga", 0.1744, 0.8375, 0.9989], ["Ga", 0.0045, 0.001, 0.0016], ["Ga", 0.1664, 0.3286, 0.9971], ["Ga", 0.3286, 0.6612, 0.9986], ["Ga", 0.337, 0.1662, 0.0004], ["Ga", 0.502, 0.498, 0.9991], ["Ga", 0.6707, 0.8356, 0.9978], ["Ga", 0.5042, 0.9988, 0.0022], ["Ga", 0.6677, 0.335, 0.0018], ["Ga", 0.8357, 0.6686, 0.0019], ["Ga", 0.8353, 0.1647, 0.0013], ["N", 0.1651, 0.6674, 0.0129], ["N", 0.3361, 0.9995, 0.0144], ["N", 0.1718, 0.1692, 0.0134], ["N", 0.334, 0.4958, 0.0117], ["N", 0.4998, 0.8269, 0.0125], ["N", 0.5024, 0.3345, 0.0138], ["N", 0.6662, 0.6673, 0.0127], ["N", 0.8357, 0.9983, 0.0139], ["N", 0.6692, 0.1694, 0.0144], ["N", 0.8355, 0.5009, 0.014], ["N", 0.0055, 0.8337, 0.0132], ["N", 0.0046, 0.3318, 0.0136], ["Ga", 0.1664, 0.6672, 0.0537], ["Ga", 0.3331, 0.9997, 0.0545], ["Ga", 0.1677, 0.1683, 0.054], ["Ga", 0.3329, 0.4988, 0.0532], ["Ga", 0.4999, 0.8314, 0.0536], ["Ga", 0.5001, 0.3336, 0.0544], ["Ga", 0.6659, 0.667, 0.0537], ["Ga", 0.8332, 0.9994, 0.0543], ["Ga", 0.6671, 0.1673, 0.0548], ["Ga", 0.8341, 0.5001, 0.0545], ["Ga", 0.0016, 0.8335, 0.0542], ["Ga", 0.0014, 0.3332, 0.054], ["N", 0.0, 0.5, 0.0676], ["N", 0.1667, 0.8333, 0.0676], ["N", 0.0, 0.0, 0.0676], ["N", 0.1667, 0.3333, 0.0676], ["N", 0.3333, 0.6667, 0.0676], ["N", 0.3333, 0.1667, 0.0676], ["N", 0.5, 0.5, 0.0676], ["N", 0.6667, 0.8333, 0.0676], ["N", 0.5, 0.0, 0.0676], ["N", 0.6667, 0.3333, 0.0676], ["N", 0.8333, 0.6667, 0.0676], ["N", 0.8333, 0.1667, 0.0676], ["Ga", 0.0, 0.5, 0.1085], ["Ga", 0.1667, 0.8333, 0.1085], ["Ga", 0.0, 0.0, 0.1085], ["Ga", 0.1667, 0.3333, 0.1085], ["Ga", 0.3333, 0.6667, 0.1085], ["Ga", 0.3333, 0.1667, 0.1085], ["Ga", 0.5, 0.5, 0.1085], ["Ga", 0.6667, 0.8333, 0.1085], ["Ga", 0.5, 0.0, 0.1085], ["Ga", 0.6667, 0.3333, 0.1085], ["Ga", 0.8333, 0.6667, 0.1085], ["Ga", 0.8333, 0.1667, 0.1085], ["N", 0.1667, 0.6667, 0.1219], ["N", 0.3333, 1.0, 0.1219], ["N", 0.1667, 0.1667, 0.1219], ["N", 0.3333, 0.5, 0.1219], ["N", 0.5, 0.8333, 0.1219], ["N", 0.5, 0.3333, 0.1219], ["N", 0.6667, 0.6667, 0.1219], ["N", 0.8333, 1.0, 0.1219], ["N", 0.6667, 0.1667, 0.1219], ["N", 0.8333, 0.5, 0.1219], ["N", 0.0, 0.8333, 0.1219], ["N", 1.0, 0.3333, 0.1219], ["Ga", 0.1667, 0.6667, 0.1628], ["Ga", 0.3333, 1.0, 0.1628], ["Ga", 0.1667, 0.1667, 0.1628], ["Ga", 0.3333, 0.5, 0.1628], ["Ga", 0.5, 0.8333, 0.1628], ["Ga", 0.5, 0.3333, 0.1628], ["Ga", 0.6667, 0.6667, 0.1628], ["Ga", 0.8333, 1.0, 0.1628], ["Ga", 0.6667, 0.1667, 0.1628], ["Ga", 0.8333, 0.5, 0.1628], ["Ga", 0.0, 0.8333, 0.1628], ["Ga", 1.0, 0.3333, 0.1628], ["N", 0.0, 0.5, 0.1761], ["N", 0.1667, 0.8333, 0.1761], ["N", 0.0, 0.0, 0.1761], ["N", 0.1667, 0.3333, 0.1761], ["N", 0.3333, 0.6667, 0.1761], ["N", 0.3333, 0.1667, 0.1761], ["N", 0.5, 0.5, 0.1761], ["N", 0.6667, 0.8333, 0.1761], ["N", 0.5, 0.0, 0.1761], ["N", 0.6667, 0.3333, 0.1761], ["N", 0.8333, 0.6667, 0.1761], ["N", 0.8333, 0.1667, 0.1761], ["Ga", 0.0, 0.5, 0.217], ["Ga", 0.1667, 0.8333, 0.217], ["Ga", 0.0, 0.0, 0.217], ["Ga", 0.1667, 0.3333, 0.217], ["Ga", 0.3333, 0.6667, 0.217], ["Ga", 0.3333, 0.1667, 0.217], ["Ga", 0.5, 0.5, 0.217], ["Ga", 0.6667, 0.8333, 0.217], ["Ga", 0.5, 0.0, 0.217], ["Ga", 0.6667, 0.3333, 0.217], ["Ga", 0.8333, 0.6667, 0.217], ["Ga", 0.8333, 0.1667, 0.217], ["N", 0.1667, 0.6667, 0.2304], ["N", 0.3333, 1.0, 0.2304], ["N", 0.1667, 0.1667, 0.2304], ["N", 0.3333, 0.5, 0.2304], ["N", 0.5, 0.8333, 0.2304], ["N", 0.5, 0.3333, 0.2304], ["N", 0.6667, 0.6667, 0.2304], ["N", 0.8333, 1.0, 0.2304], ["N", 0.6667, 0.1667, 0.2304], ["N", 0.8333, 0.5, 0.2304], ["N", 0.0, 0.8333, 0.2304], ["N", 1.0, 0.3333, 0.2304], ["H", 0.3333, 1.0, 0.2517], ["H", 0.1667, 0.1667, 0.2517], ["H", 0.3333, 0.5, 0.2517], ["H", 0.5, 0.8333, 0.2517], ["H", 0.6667, 0.6667, 0.2517], ["H", 0.6667, 0.1667, 0.2517], ["H", 0.8333, 0.5, 0.2517], ["H", 0.0, 0.8333, 0.2517], ["H", 1.0, 0.3333, 0.2517], ["N", 0.1526, 0.8788, 0.7919], ["La", 0.2244, 0.845, 0.7221], ["Ge", 0.077, 0.142, 0.9397], ["Ge", 0.5769, 0.4145, 0.707], ["O", 0.6961, 0.8562, 0.9598], ["O", 0.1243, 0.7904, 0.6217], ["O", 0.8809, 0.5579, 0.9221], ["O", 0.5879, 0.8524, 0.7643], ["La", 0.3816, 0.573, 0.759], ["Ge", 0.2412, 0.152, 0.8363], ["O", 0.4978, 0.2369, 0.7143], ["O", 0.0862, 0.2621, 0.787], ["O", 0.767, 0.7236, 0.6768], ["O", 0.3893, 0.1771, 0.6268], ["O", 0.6501, 0.5603, 0.9145], ["Ge", 0.7575, 0.299, 0.7869], ["N", 0.1649, 0.3157, 0.9557], ["O", 0.3963, 0.8391, 0.803], ["Ge", 0.6149, 0.1212, 0.8992], ["O", 0.7376, 0.5188, 0.7223], ["Ge", 0.4783, 0.9854, 0.665], ["N", 0.2086, 0.6987, 0.6738], ["Ge", 0.274, 0.3646, 0.7009], ["O", 0.4052, 0.3342, 0.9025], ["O", 0.0337, 0.0058, 0.9638], ["O", 0.1429, 0.3477, 0.6243], ["Ge", 0.9927, 0.8567, 0.8108], ["O", 0.6376, 0.9854, 0.9131], ["O", 0.2072, 0.8723, 0.959], ["O", 0.3653, 0.5452, 0.9192], ["O", 0.1202, 0.6261, 0.822], ["O", 0.2026, 0.2883, 0.8392], ["O", 0.8994, 0.601, 0.7683], ["Ge", 0.9697, 0.338, 0.6397], ["O", 0.9931, 0.4886, 0.6228], ["La", 0.722, 0.9431, 0.7181], ["O", 0.5199, 0.8525, 0.6761], ["Ge", 0.0316, 0.5408, 0.6822], ["Ge", 0.5788, 0.9369, 0.796], ["O", 0.7629, 0.279, 0.914], ["Ge", 0.7548, 0.0079, 0.94], ["O", 0.6282, 0.0768, 0.7272], ["Ge", 0.3646, 0.6863, 0.6854], ["O", 0.1772, 0.3399, 0.7325], ["O", 0.4398, 0.4586, 0.6239], ["O", 0.3521, 0.1747, 0.8071], ["Ge", 0.8291, 0.6734, 0.7436], ["N", 0.9785, 0.8003, 0.7245], ["Ge", 0.3368, 0.1567, 0.8999], ["O", 0.3651, 0.9778, 0.6903], ["N", 0.8055, 0.3905, 0.8191], ["O", 0.9021, 0.2067, 0.8359], ["Ge", 0.207, 0.485, 0.9389], ["O", 0.6331, 0.3017, 0.7643], ["O", 0.9097, 0.3558, 0.7642], ["Ge", 0.8269, 0.314, 0.9482], ["Ge", 0.9393, 0.785, 0.6886], ["Ge", 0.296, 0.4065, 0.6451], ["N", 0.926, 0.4663, 0.8658], ["Ge", 0.2151, 0.7569, 0.7982], ["O", 0.4061, 0.9202, 0.6312], ["Ge", 0.5492, 0.1628, 0.7405], ["O", 0.6007, 0.1595, 0.6599], ["O", 0.9757, 0.457, 0.9624], ["N", 0.599, 0.4241, 0.6691], ["O", 0.5038, 0.9961, 0.9643], ["O", 0.0497, 0.5755, 0.7195], ["Ge", 0.0781, 0.0729, 0.661], ["Ge", 0.8029, 0.2866, 0.8515], ["Ge", 0.3778, 0.0226, 0.9493], ["N", 0.8404, 0.1729, 0.6256], ["O", 0.1907, 0.113, 0.755], ["Ge", 0.7488, 0.58, 0.6544], ["O", 0.1668, 0.0824, 0.9154], ["La", 0.0174, 0.821, 0.9277], ["O", 0.6844, 0.8744, 0.6253], ["O", 0.5316, 0.4812, 0.9604], ["O", 0.3035, 0.6459, 0.6227], ["Ge", 0.6807, 0.7686, 0.7843], ["O", 0.178, 0.6461, 0.7669], ["N", 0.228, 0.2471, 0.6706], ["O", 0.3064, 0.1077, 0.8644], ["O", 0.4394, 0.4414, 0.72], ["O", 0.3721, 0.7028, 0.7216], ["N", 0.8155, 0.1601, 0.9624], ["O", 0.9157, 0.0547, 0.921], ["O", 0.9193, 0.0725, 0.7412], ["Ge", 0.2712, 0.0586, 0.7797], ["N", 0.6378, 0.1556, 0.8627], ["Ge", 0.0364, 0.1932, 0.8221], ["O", 0.6962, 0.3637, 0.9613], ["Ge", 0.8391, 0.0156, 0.6374], ["O", 0.8369, 0.674, 0.9632], ["N", 0.9832, 0.3665, 0.6763], ["Ge", 0.9437, 0.5591, 0.8337], ["O", 0.662, 0.1155, 0.7928], ["O", 0.3626, 0.1622, 0.9628], ["N", 0.0028, 0.0228, 0.6266], ["O", 0.0919, 0.9348, 0.6766], ["O", 0.2655, 0.6197, 0.9628], ["Ge", 0.5481, 0.2739, 0.6447], ["Ge", 0.2403, 0.7499, 0.6366], ["O", 0.6982, 0.722, 0.746], ["Ge", 0.0786, 0.1852, 0.7546], ["N", 0.0566, 0.0324, 0.8243], ["Ge", 0.7303, 0.5245, 0.9429], ["O", 0.8995, 0.0346, 0.674], ["O", 0.929, 0.7121, 0.8335], ["O", 0.8599, 0.8099, 0.7856], ["O", 0.6865, 0.3746, 0.6224], ["N", 0.4342, 0.0771, 0.913], ["O", 0.5352, 0.6041, 0.7903], ["O", 0.0854, 0.4616, 0.9125], ["N", 0.3296, 0.5129, 0.6766], ["O", 0.7961, 0.6651, 0.6235], ["Ge", 0.4731, 0.4783, 0.9251], ["O", 0.9245, 0.6217, 0.6719], ["Ge", 0.9983, 0.5304, 0.7545], ["Ge", 0.005, 0.5516, 0.8984], ["O", 0.6819, 0.8793, 0.8129], ["O", 0.3858, 0.0333, 0.757], ["O", 0.1032, 0.7321, 0.8961]]}, "definitions": "The barrier for holes is the channel's valence edge less the insulator's, and that for electrons is the insulator's conduction edge less the channel's. By our own rule, the glass's valence edge passes over one filled level for every 20 anions, which in oxides usually puts it 0.2 to 0.7 eV under the highest, and with nitrogen can put it further. Its conduction edge passes over up to as many empty levels that are spread over fewer than ten atoms.", "run_times": ["r²SCAN and HSE06 on the channel's crystal (4 atoms): 11 s on 16 vCPUs (Intel Xeon).", "melt, quench and vibrations of the glass with PET-MAD, 6 runs (111 atoms): 2,369 to 2,764 s each on 4 vCPUs (AMD EPYC).", "r²SCAN relaxation of the glass in the DFT code, 6 runs (111 atoms): 261 to 869 s each on 16 vCPUs (AMD EPYC, Intel Xeon).", "levels of the glass in the DFT code, once with HSE06 and twice with dielectric-dependent PBE0, 6 runs (111 atoms): 520 to 758 s each on 16 vCPUs (AMD EPYC, Intel Xeon).", "melt and quench of the insulator on the channel with PET-MAD, 10 runs (290 atoms): 1,099 to 2,039 s each on 16 vCPUs (AMD EPYC).", "r²SCAN relaxation of the stack in the DFT code, 10 runs (380 atoms): 411 to 968 s each on 16 vCPUs (AMD EPYC, Intel Xeon)."]}